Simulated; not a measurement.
{"material": "amorphous B₁O₀.₉₁N₀.₃₉ on Si", "family": "amorphous insulators on silicon, germanium and other cubic channels", "design": {"channel": "Si", "host": "B", "guest": null, "share": 0.2, "nitrogen": 0.3}, "what": "one periodic stack of amorphous B₁O₀.₉₁N₀.₃₉ and Si(001), with two interfaces", "formula": "B69N31O73Si88", "method": "A stack is periodic, with two abrupt interfaces on Si(001), and has no native oxide, interlayer, hydrogen or fixed charge. The insulator has just enough extra anions to take the electrons of the faces' cut bonds. The insulator was melted and quenched between the faces by the learned potential PET-MAD, with every mass set to 25 u, under restraints that keep the channel whole, its back bonds free of anions, the anions apart and the film unpolarised. Then r²SCAN relaxed it for up to about eight steps at one k-point, with the channel's inner planes held, and lined up the two sides by the potentials at their atoms. The insulator's edges are medians over 6 cells of the glass alone, which PET-MAD quenched and r²SCAN relaxed. They are from PBE0 with 1/ε∞ of exact exchange, in one snapshot of PET-MAD's zero-point and 300 K vibrations. The channel's edges are HSE06's at r²SCAN's lattice, with the valence edge raised as spin–orbit coupling raises r²SCAN's. The code is our DFT code, but for the channel's lattice and spin–orbit shift and the glass's ε∞, which are VASP's.", "check_against_measurements": {"summary": "This method failed its check, against internal photoemission from one group on 12 channels and photoemission from seven groups on silicon. Between channels, a change in the insulator's conduction edge over the channel's valence edge was 0.68 eV off (root mean square), where 0.5 was allowed and predicting no change gives 0.70. A change of insulator was 0.69 eV off for electrons, against 0.64, and 0.87 for holes, against 0.92. Without silica, both were about twice as far off as predicting no change. Against internal photoemission, the conduction edges of insulators other than silica lay 0.5 eV too low on silicon, on average, and 0.5 eV too high on germanium. Barriers for holes were 0.7 eV too high on average, and Al₂O₃'s and HfO₂'s on silicon 0.9 to 2.3 eV too high. Nine of the alloy channels weren't compared, SiGe among them. The channel's gap, which the barrier for electrons subtracts, is unchecked, as are the density, the permittivity and the bonds.", "properties": {}}, "caveats": ["The potential feels no long-range field, and it sets where the ions near the interface end up, and so the interface's dipole. Melting eight pairs again in r²SCAN moved their mean barriers by up to 0.7 eV, and the standard errors leave that out.", "A stack has a gap if r²SCAN gives it over 0.3 eV at its one k-point. The others are averaged in, and the mean is unsound if they are the majority.", "By our own rule, a cell is partly crystallised if its cations' strongest Bragg peak is over half a perfect crystal's. Glassy ones have 0.15 to 0.4 of it, and some lie between.", "The hybrid's gaps of these glasses can miss those of real films by about 2 eV either way. Silica's is 9.9 eV against a measured 8.9 (Afanas'ev and Stesmans, 2000)."], "this_stack": {"electron_barrier_ev": 2.275, "hole_barrier_ev": 4.715, "r2scan_gap_at_one_k_point_ev": 0.998}, "mean_of_all_stacks": {"electron_barrier_ev": 3.81, "hole_barrier_ev": 3.181, "percent_with_a_gap": 50.0}, "partly_crystallised": false, "strongest_bragg_peak_of_the_cations": 0.135, "mean_atom_of_the_channel_faces": {"bonds_to_insulator_anions": 2.062, "bonds_to_insulator_cations": 0.0, "bonds_along_the_face": 0.0, "share_with_under_four_bonds": 0.0}, "largest_force_left_ev_angstrom": 1.798, "quench_ps": 13.8, "structure_from_learned_potential": {"lattice_angstrom": [[10.88, 0.0, 0.0], [0.0, 10.88, 0.0], [0.0, 0.0, 35.223]], "sites_fractional": [["Si", 0.0131, 0.0272, 0.3864], ["Si", 0.2382, 0.2115, 0.3793], ["Si", 0.9821, 0.4779, 0.3829], ["Si", 0.2772, 0.7726, 0.3838], ["Si", 0.4736, 0.9891, 0.3824], ["Si", 0.7859, 0.2584, 0.3864], ["Si", 0.5274, 0.5199, 0.3864], ["Si", 0.737, 0.7251, 0.3819], ["Si", 0.1337, 0.3734, 0.3484], ["Si", 0.3713, 0.1127, 0.3393], ["Si", 0.1197, 0.8741, 0.3499], ["Si", 0.3816, 0.6246, 0.3479], ["Si", 0.6266, 0.364, 0.3514], ["Si", 0.8803, 0.1248, 0.3443], ["Si", 0.6262, 0.8772, 0.3486], ["Si", 0.8776, 0.6197, 0.3447], ["Si", 0.0051, 0.2539, 0.3082], ["Si", 0.2396, 0.9889, 0.3064], ["Si", 0.0006, 0.7507, 0.3091], ["Si", 0.2533, 0.5014, 0.3097], ["Si", 0.5014, 0.2506, 0.309], ["Si", 0.7496, 0.9994, 0.309], ["Si", 0.5026, 0.7524, 0.3089], ["Si", 0.7454, 0.4931, 0.3093], ["Si", 0.125, 0.125, 0.2703], ["Si", 0.375, 0.375, 0.2703], ["Si", 0.125, 0.625, 0.2703], ["Si", 0.375, 0.875, 0.2703], ["Si", 0.625, 0.125, 0.2703], ["Si", 0.875, 0.375, 0.2703], ["Si", 0.625, 0.625, 0.2703], ["Si", 0.875, 0.875, 0.2703], ["Si", 0.0, 0.0, 0.2317], ["Si", 0.25, 0.25, 0.2317], ["Si", 0.0, 0.5, 0.2317], ["Si", 0.25, 0.75, 0.2317], ["Si", 0.5, 0.0, 0.2317], ["Si", 0.75, 0.25, 0.2317], ["Si", 0.5, 0.5, 0.2317], ["Si", 0.75, 0.75, 0.2317], ["Si", 0.125, 0.375, 0.193], ["Si", 0.375, 0.125, 0.193], ["Si", 0.125, 0.875, 0.193], ["Si", 0.375, 0.625, 0.193], ["Si", 0.625, 0.375, 0.193], ["Si", 0.875, 0.125, 0.193], ["Si", 0.625, 0.875, 0.193], ["Si", 0.875, 0.625, 0.193], ["Si", 0.0, 0.25, 0.1544], ["Si", 0.25, 0.0, 0.1544], ["Si", 0.0, 0.75, 0.1544], ["Si", 0.25, 0.5, 0.1544], ["Si", 0.5, 0.25, 0.1544], ["Si", 0.75, 0.0, 0.1544], ["Si", 0.5, 0.75, 0.1544], ["Si", 0.75, 0.5, 0.1544], ["Si", 0.125, 0.125, 0.1158], ["Si", 0.375, 0.375, 0.1158], ["Si", 0.125, 0.625, 0.1158], ["Si", 0.375, 0.875, 0.1158], ["Si", 0.625, 0.125, 0.1158], ["Si", 0.875, 0.375, 0.1158], ["Si", 0.625, 0.625, 0.1158], ["Si", 0.875, 0.875, 0.1158], ["Si", 0.0022, 0.9977, 0.0748], ["Si", 0.248, 0.255, 0.0778], ["Si", 0.9984, 0.499, 0.0771], ["Si", 0.255, 0.7466, 0.0769], ["Si", 0.499, 0.9976, 0.0794], ["Si", 0.7518, 0.2502, 0.0735], ["Si", 0.5037, 0.4922, 0.0762], ["Si", 0.7517, 0.7511, 0.0777], ["Si", 0.1275, 0.3801, 0.039], ["Si", 0.3762, 0.1243, 0.0431], ["Si", 0.1361, 0.8711, 0.0368], ["Si", 0.3709, 0.6091, 0.0391], ["Si", 0.6246, 0.3762, 0.0321], ["Si", 0.8787, 0.1227, 0.0341], ["Si", 0.6192, 0.8725, 0.0414], ["Si", 0.8767, 0.6287, 0.0386], ["Si", 0.0314, 0.2367, 0.998], ["Si", 0.2405, 0.0282, 0.0018], ["Si", 0.0279, 0.7246, 0.0009], ["Si", 0.2388, 0.5263, 0.9891], ["Si", 0.5036, 0.2202, 0.9997], ["Si", 0.7241, 0.0053, 0.0012], ["Si", 0.5181, 0.7227, 0.0051], ["Si", 0.7359, 0.5358, 0.9963], ["B", 0.6384, 0.3808, 0.8272], ["B", 0.9435, 0.2918, 0.7962], ["O", 0.6526, 0.2283, 0.652], ["B", 0.6118, 0.3443, 0.6526], ["B", 0.8963, 0.5426, 0.6916], ["B", 0.0543, 0.5415, 0.4607], ["B", 0.8014, 0.4556, 0.6312], ["B", 0.346, 0.7244, 0.9536], ["O", 0.2796, 0.0839, 0.6347], ["B", 0.3427, 0.3067, 0.4827], ["B", 0.3184, 0.1332, 0.7351], ["B", 0.6119, 0.6627, 0.4797], ["B", 0.2679, 0.4842, 0.8204], ["N", 0.1441, 0.3717, 0.6737], ["N", 0.4145, 0.2332, 0.9583], ["O", 0.8855, 0.5107, 0.6538], ["B", 0.2385, 0.0767, 0.6717], ["N", 0.0381, 0.4416, 0.4879], ["B", 0.7697, 0.7402, 0.7114], ["O", 0.4091, 0.2025, 0.4737], ["O", 0.9744, 0.4765, 0.714], ["O", 0.8014, 0.5242, 0.9543], ["B", 0.2943, 0.6759, 0.5494], ["B", 0.3419, 0.3379, 0.945], ["B", 0.9069, 0.2828, 0.9283], ["N", 0.2009, 0.4653, 0.6073], ["B", 0.3984, 0.118, 0.6289], ["N", 0.0127, 0.603, 0.8426], ["B", 0.8096, 0.36, 0.5632], ["B", 0.2054, 0.4662, 0.5681], ["O", 0.2602, 0.7996, 0.9357], ["O", 0.2056, 0.963, 0.5679], ["B", 0.1283, 0.8053, 0.7677], ["B", 0.7105, 0.1913, 0.9627], ["O", 0.1592, 0.377, 0.5448], ["B", 0.9792, 0.7751, 0.9248], ["B", 0.6703, 0.916, 0.6841], ["B", 0.9269, 0.6012, 0.8737], ["B", 0.072, 0.7108, 0.8265], ["O", 0.0966, 0.6541, 0.473], ["O", 0.6741, 0.9349, 0.8946], ["O", 0.8773, 0.3758, 0.3907], ["B", 0.5076, 0.9772, 0.7399], ["N", 0.5023, 0.0742, 0.424], ["N", 0.2686, 0.086, 0.8382], ["N", 0.2744, 0.1738, 0.6977], ["B", 0.1371, 0.7409, 0.4471], ["O", 0.5866, 0.8049, 0.8489], ["B", 0.141, 0.3803, 0.5065], ["B", 0.5091, 0.0269, 0.5202], ["B", 0.4143, 0.167, 0.4365], ["B", 0.0565, 0.3864, 0.7072], ["O", 0.681, 0.4426, 0.6443], ["O", 0.0388, 0.8604, 0.9014], ["B", 0.127, 0.3645, 0.9393], ["B", 0.8399, 0.5698, 0.9207], ["O", 0.4079, 0.412, 0.4895], ["O", 0.3784, 0.878, 0.3951], ["O", 0.3712, 0.4863, 0.7982], ["B", 0.7766, 0.253, 0.4663], ["B", 0.1361, 0.8641, 0.8787], ["B", 0.1041, 0.9676, 0.7211], ["O", 0.2433, 0.8384, 0.7815], ["O", 0.6235, 0.3074, 0.7958], ["B", 0.8047, 0.0524, 0.4336], ["B", 0.9901, 0.9244, 0.4565], ["O", 0.3776, 0.8363, 0.8353], ["O", 0.3221, 0.6033, 0.9555], ["O", 0.9486, 0.4048, 0.8148], ["O", 0.9874, 0.7968, 0.9626], ["O", 0.4777, 0.4742, 0.4283], ["O", 0.6247, 0.6329, 0.9879], ["B", 0.6298, 0.0152, 0.7959], ["B", 0.3169, 0.9152, 0.5546], ["B", 0.6081, 0.1104, 0.6567], ["B", 0.4796, 0.4809, 0.4668], ["N", 0.7617, 0.9254, 0.9619], ["B", 0.6256, 0.8491, 0.7465], ["N", 0.6643, 0.7638, 0.473], ["B", 0.9179, 0.3942, 0.4982], ["N", 0.3148, 0.0137, 0.9565], ["B", 0.1661, 0.8697, 0.6573], ["B", 0.1701, 0.419, 0.6393], ["N", 0.5683, 0.13, 0.5395], ["B", 0.8169, 0.3839, 0.8747], ["O", 0.1278, 0.123, 0.3953], ["N", 0.0176, 0.3017, 0.9514], ["B", 0.2901, 0.0636, 0.8754], ["N", 0.4144, 0.0011, 0.5481], ["O", 0.0012, 0.8886, 0.5671], ["N", 0.1561, 0.802, 0.8443], ["O", 0.9034, 0.3051, 0.8898], ["O", 0.4242, 0.0651, 0.7356], ["B", 0.2625, 0.1265, 0.8042], ["N", 0.9154, 0.6762, 0.9085], ["O", 0.12, 0.8603, 0.6221], ["B", 0.9832, 0.9042, 0.5305], ["O", 0.4333, 0.1775, 0.5963], ["N", 0.3249, 0.7882, 0.5478], ["B", 0.2637, 0.8283, 0.8199], ["O", 0.4485, 0.7805, 0.9673], ["O", 0.2284, 0.7597, 0.6695], ["O", 0.7063, 0.2905, 0.5594], ["O", 0.7159, 0.7636, 0.7465], ["O", 0.8956, 0.372, 0.5354], ["O", 0.3625, 0.1275, 0.8997], ["O", 0.6783, 0.1095, 0.7753], ["B", 0.3042, 0.6726, 0.6713], ["O", 0.1445, 0.4046, 0.9021], ["O", 0.634, 0.6223, 0.3951], ["O", 0.8358, 0.4221, 0.596], ["O", 0.0602, 0.7224, 0.7879], ["O", 0.3377, 0.2351, 0.4135], ["B", 0.1012, 0.1835, 0.7581], ["N", 0.706, 0.9707, 0.4432], ["O", 0.4814, 0.668, 0.8072], ["O", 0.2318, 0.955, 0.8933], ["O", 0.8011, 0.7823, 0.4199], ["O", 0.7558, 0.8215, 0.6818], ["O", 0.3619, 0.3825, 0.9091], ["N", 0.1628, 0.9734, 0.6825], ["O", 0.1103, 0.6059, 0.9866], ["B", 0.5811, 0.0133, 0.4523], ["O", 0.0412, 0.2172, 0.7924], ["O", 0.7203, 0.1969, 0.4963], ["B", 0.4665, 0.1113, 0.5655], ["O", 0.6491, 0.0122, 0.8343], ["B", 0.4355, 0.4781, 0.6691], ["N", 0.9311, 0.003, 0.4283], ["O", 0.0274, 0.5338, 0.4231], ["O", 0.0876, 0.847, 0.7338], ["B", 0.4763, 0.5434, 0.8124], ["O", 0.2306, 0.7076, 0.4233], ["O", 0.5705, 0.4854, 0.8304], ["O", 0.5282, 0.9795, 0.4857], ["N", 0.0955, 0.2822, 0.728], ["O", 0.1538, 0.4717, 0.8048], ["O", 0.4859, 0.0837, 0.6543], ["O", 0.131, 0.1245, 0.9906], ["N", 0.5748, 0.9036, 0.7118], ["B", 0.6333, 0.9157, 0.8581], ["B", 0.2625, 0.4316, 0.8904], ["N", 0.3862, 0.5854, 0.6745], ["N", 0.9619, 0.9201, 0.4955], ["O", 0.0647, 0.0617, 0.7417], ["N", 0.7792, 0.1874, 0.4302], ["O", 0.0872, 0.8544, 0.4421], ["B", 0.2723, 0.9219, 0.9313], ["O", 0.2185, 0.3094, 0.4844], ["O", 0.266, 0.5609, 0.5476], ["B", 0.7146, 0.2264, 0.7855], ["O", 0.2849, 0.4997, 0.8588], ["B", 0.1828, 0.2684, 0.6987], ["O", 0.4876, 0.3742, 0.6635], ["B", 0.3668, 0.1241, 0.9392], ["B", 0.1127, 0.9066, 0.586], ["B", 0.7272, 0.8379, 0.4474], ["O", 0.8327, 0.2598, 0.7807], ["B", 0.6679, 0.2088, 0.5318], ["O", 0.6905, 0.0185, 0.662], ["B", 0.0387, 0.4888, 0.821], ["N", 0.246, 0.1606, 0.7677], ["N", 0.7976, 0.2418, 0.9453], ["B", 0.4843, 0.7718, 0.8286], ["N", 0.6263, 0.1275, 0.9841], ["O", 0.5565, 0.5598, 0.4869], ["B", 0.7158, 0.9279, 0.9285], ["N", 0.5612, 0.9219, 0.7751], ["N", 0.2335, 0.3842, 0.9652], ["N", 0.8322, 0.5126, 0.8835], ["O", 0.7222, 0.3407, 0.8533], ["O", 0.8348, 0.6354, 0.7081], ["O", 0.8341, 0.3655, 0.47]]}, "structure_after_r2scan": {"lattice_angstrom": [[10.88, 0.0, 0.0], [0.0, 10.88, 0.0], [0.0, 0.0, 35.223]], "sites_fractional": [["Si", 0.0131, 0.029, 0.3867], ["Si", 0.2337, 0.2142, 0.3805], ["Si", 0.9805, 0.4817, 0.3844], ["Si", 0.2785, 0.7765, 0.3851], ["Si", 0.4706, 0.994, 0.3842], ["Si", 0.7873, 0.2627, 0.386], ["Si", 0.5275, 0.5243, 0.3846], ["Si", 0.7343, 0.728, 0.3837], ["Si", 0.1326, 0.3776, 0.3497], ["Si", 0.369, 0.117, 0.3407], ["Si", 0.1197, 0.8755, 0.351], ["Si", 0.3806, 0.6291, 0.3477], ["Si", 0.6272, 0.3669, 0.3512], ["Si", 0.8806, 0.1268, 0.3445], ["Si", 0.6251, 0.8815, 0.3502], ["Si", 0.8759, 0.6233, 0.3462], ["Si", 0.0064, 0.2558, 0.3084], ["Si", 0.2406, 0.9901, 0.307], ["Si", 0.0011, 0.7513, 0.3095], ["Si", 0.2532, 0.5027, 0.3097], ["Si", 0.5017, 0.251, 0.309], ["Si", 0.7496, 0.9999, 0.3092], ["Si", 0.5039, 0.7554, 0.309], ["Si", 0.7474, 0.4952, 0.3093], ["Si", 0.125, 0.125, 0.2703], ["Si", 0.375, 0.375, 0.2703], ["Si", 0.125, 0.625, 0.2703], ["Si", 0.375, 0.875, 0.2703], ["Si", 0.625, 0.125, 0.2703], ["Si", 0.875, 0.375, 0.2703], ["Si", 0.625, 0.625, 0.2703], ["Si", 0.875, 0.875, 0.2703], ["Si", 0.0, 0.0, 0.2317], ["Si", 0.25, 0.25, 0.2317], ["Si", 0.0, 0.5, 0.2317], ["Si", 0.25, 0.75, 0.2317], ["Si", 0.5, 0.0, 0.2317], ["Si", 0.75, 0.25, 0.2317], ["Si", 0.5, 0.5, 0.2317], ["Si", 0.75, 0.75, 0.2317], ["Si", 0.125, 0.375, 0.193], ["Si", 0.375, 0.125, 0.193], ["Si", 0.125, 0.875, 0.193], ["Si", 0.375, 0.625, 0.193], ["Si", 0.625, 0.375, 0.193], ["Si", 0.875, 0.125, 0.193], ["Si", 0.625, 0.875, 0.193], ["Si", 0.875, 0.625, 0.193], ["Si", 0.0, 0.25, 0.1544], ["Si", 0.25, 0.0, 0.1544], ["Si", 0.0, 0.75, 0.1544], ["Si", 0.25, 0.5, 0.1544], ["Si", 0.5, 0.25, 0.1544], ["Si", 0.75, 0.0, 0.1544], ["Si", 0.5, 0.75, 0.1544], ["Si", 0.75, 0.5, 0.1544], ["Si", 0.125, 0.125, 0.1158], ["Si", 0.375, 0.375, 0.1158], ["Si", 0.125, 0.625, 0.1158], ["Si", 0.375, 0.875, 0.1158], ["Si", 0.625, 0.125, 0.1158], ["Si", 0.875, 0.375, 0.1158], ["Si", 0.625, 0.625, 0.1158], ["Si", 0.875, 0.875, 0.1158], ["Si", 0.9996, 0.0003, 0.075], ["Si", 0.2438, 0.2586, 0.0786], ["Si", 0.996, 0.5006, 0.0781], ["Si", 0.2546, 0.748, 0.0774], ["Si", 0.4976, 0.9998, 0.0794], ["Si", 0.7496, 0.2509, 0.0736], ["Si", 0.5027, 0.4945, 0.0766], ["Si", 0.7486, 0.7537, 0.0782], ["Si", 0.1253, 0.3864, 0.0393], ["Si", 0.3731, 0.1294, 0.0442], ["Si", 0.1362, 0.8749, 0.0377], ["Si", 0.3702, 0.6116, 0.0398], ["Si", 0.6231, 0.3794, 0.0321], ["Si", 0.875, 0.1244, 0.0334], ["Si", 0.6181, 0.8757, 0.0409], ["Si", 0.8744, 0.6315, 0.0401], ["Si", 0.0288, 0.2402, 0.9997], ["Si", 0.2392, 0.0339, 0.0028], ["Si", 0.0248, 0.729, 0.003], ["Si", 0.2292, 0.5237, 0.9934], ["Si", 0.4967, 0.2259, 0.0004], ["Si", 0.7192, 0.0091, 0.0002], ["Si", 0.5151, 0.7254, 0.0063], ["Si", 0.7343, 0.5409, 0.998], ["B", 0.6328, 0.4133, 0.8285], ["B", 0.9379, 0.3017, 0.8027], ["O", 0.6115, 0.248, 0.6414], ["B", 0.5827, 0.3674, 0.6361], ["B", 0.8764, 0.5536, 0.6871], ["B", 0.0561, 0.5419, 0.4623], ["B", 0.7945, 0.4544, 0.6246], ["B", 0.3397, 0.725, 0.9553], ["O", 0.2388, 0.1531, 0.6352], ["B", 0.3273, 0.3108, 0.485], ["B", 0.3173, 0.1662, 0.7376], ["B", 0.5761, 0.684, 0.4758], ["B", 0.2466, 0.4906, 0.8207], ["N", 0.1369, 0.4049, 0.6767], ["N", 0.4088, 0.2419, 0.9583], ["O", 0.8696, 0.4986, 0.6522], ["B", 0.2265, 0.1248, 0.6733], ["N", 0.0397, 0.441, 0.4895], ["B", 0.7487, 0.7606, 0.7021], ["O", 0.3999, 0.2107, 0.476], ["O", 0.9527, 0.4991, 0.7135], ["O", 0.8025, 0.5325, 0.956], ["B", 0.3122, 0.696, 0.5504], ["B", 0.3345, 0.3456, 0.944], ["B", 0.8945, 0.2942, 0.9322], ["N", 0.2382, 0.4817, 0.6133], ["B", 0.3543, 0.1606, 0.6211], ["N", 0.9955, 0.6254, 0.8413], ["B", 0.8171, 0.3562, 0.5593], ["B", 0.2349, 0.492, 0.5731], ["O", 0.2581, 0.8047, 0.9365], ["O", 0.2062, 0.9867, 0.5729], ["B", 0.1156, 0.8359, 0.7679], ["B", 0.6976, 0.1985, 0.9642], ["O", 0.1585, 0.4291, 0.5504], ["B", 0.9783, 0.7856, 0.9276], ["B", 0.6414, 0.9394, 0.6775], ["B", 0.9184, 0.6182, 0.8748], ["B", 0.0606, 0.7319, 0.8259], ["O", 0.1038, 0.6517, 0.4751], ["O", 0.7017, 0.8704, 0.8908], ["O", 0.8778, 0.3788, 0.3937], ["B", 0.5069, 0.0102, 0.7391], ["N", 0.4974, 0.0819, 0.4261], ["N", 0.2569, 0.0954, 0.8392], ["N", 0.2721, 0.2128, 0.7009], ["B", 0.1385, 0.7397, 0.4485], ["O", 0.5702, 0.7892, 0.8455], ["B", 0.1395, 0.3941, 0.5136], ["B", 0.503, 0.0477, 0.5203], ["B", 0.4083, 0.1745, 0.4384], ["B", 0.0453, 0.4165, 0.7095], ["O", 0.6684, 0.4542, 0.6303], ["O", 0.0368, 0.8719, 0.9041], ["B", 0.1182, 0.3691, 0.9405], ["B", 0.84, 0.5809, 0.9228], ["O", 0.3726, 0.4281, 0.4837], ["O", 0.3774, 0.8826, 0.3984], ["O", 0.3538, 0.4757, 0.8004], ["B", 0.7725, 0.2561, 0.4654], ["B", 0.1318, 0.874, 0.8806], ["B", 0.1023, 0.0041, 0.7229], ["O", 0.2286, 0.8703, 0.7825], ["O", 0.6467, 0.3583, 0.7939], ["B", 0.8026, 0.0535, 0.4331], ["B", 0.9849, 0.9218, 0.4566], ["O", 0.3686, 0.8616, 0.8345], ["O", 0.3123, 0.6058, 0.9584], ["O", 0.9306, 0.4211, 0.8169], ["O", 0.9839, 0.8065, 0.9653], ["O", 0.47, 0.4731, 0.4253], ["O", 0.6239, 0.6382, 0.9889], ["B", 0.6265, 0.0244, 0.8009], ["B", 0.3084, 0.9378, 0.5542], ["B", 0.5674, 0.1298, 0.6455], ["B", 0.4464, 0.4984, 0.4617], ["N", 0.7544, 0.9396, 0.9586], ["B", 0.6194, 0.8735, 0.7421], ["N", 0.6521, 0.7722, 0.4745], ["B", 0.924, 0.3823, 0.4968], ["N", 0.3135, 0.0199, 0.9573], ["B", 0.1664, 0.9119, 0.6591], ["B", 0.1762, 0.4415, 0.6424], ["N", 0.5514, 0.1589, 0.5393], ["B", 0.8031, 0.3999, 0.8777], ["O", 0.1258, 0.1248, 0.3979], ["N", 0.0091, 0.3075, 0.9535], ["B", 0.2842, 0.0711, 0.8764], ["N", 0.4045, 0.0233, 0.547], ["O", 0.0021, 0.9067, 0.5678], ["N", 0.1476, 0.8166, 0.845], ["O", 0.8821, 0.3163, 0.8934], ["O", 0.4257, 0.1014, 0.7369], ["B", 0.2582, 0.1459, 0.8064], ["N", 0.9164, 0.6864, 0.9109], ["O", 0.1053, 0.9023, 0.6262], ["B", 0.9826, 0.9149, 0.5308], ["O", 0.3826, 0.2153, 0.5874], ["N", 0.3127, 0.8115, 0.546], ["B", 0.2509, 0.8542, 0.8205], ["O", 0.444, 0.7807, 0.9684], ["O", 0.241, 0.8079, 0.6684], ["O", 0.6991, 0.3168, 0.5547], ["O", 0.7051, 0.7832, 0.7387], ["O", 0.9085, 0.3384, 0.5336], ["O", 0.3577, 0.135, 0.9001], ["O", 0.6371, 0.1456, 0.7924], ["B", 0.3124, 0.7184, 0.6614], ["O", 0.1304, 0.4068, 0.9027], ["O", 0.6309, 0.6259, 0.3975], ["O", 0.8494, 0.416, 0.5923], ["O", 0.0478, 0.7502, 0.7872], ["O", 0.3272, 0.2403, 0.4164], ["B", 0.1026, 0.2166, 0.7615], ["N", 0.7029, 0.975, 0.4437], ["O", 0.427, 0.6719, 0.8097], ["O", 0.2295, 0.9617, 0.8942], ["O", 0.7962, 0.7818, 0.4227], ["O", 0.726, 0.8439, 0.6735], ["O", 0.3489, 0.387, 0.9073], ["N", 0.1645, 0.0141, 0.6853], ["O", 0.1039, 0.611, 0.9882], ["B", 0.5803, 0.0225, 0.4535], ["O", 0.0456, 0.2445, 0.7967], ["O", 0.7071, 0.2041, 0.4947], ["B", 0.4415, 0.1428, 0.5614], ["O", 0.6695, 0.9836, 0.8352], ["B", 0.4035, 0.5157, 0.642], ["N", 0.9282, 0.0015, 0.4284], ["O", 0.0234, 0.5384, 0.4252], ["O", 0.0772, 0.8831, 0.7342], ["B", 0.449, 0.5482, 0.8141], ["O", 0.2346, 0.71, 0.4251], ["O", 0.5519, 0.5081, 0.8318], ["O", 0.5344, 0.9933, 0.4883], ["N", 0.0949, 0.3212, 0.7325], ["O", 0.1337, 0.4932, 0.8039], ["O", 0.4464, 0.1015, 0.6411], ["O", 0.129, 0.1289, 0.9913], ["N", 0.5609, 0.9329, 0.7092], ["B", 0.6441, 0.8824, 0.8564], ["B", 0.2464, 0.4359, 0.8903], ["N", 0.3877, 0.6273, 0.6565], ["N", 0.9564, 0.9236, 0.4959], ["O", 0.062, 0.0976, 0.7438], ["N", 0.7801, 0.1894, 0.4301], ["O", 0.0828, 0.8503, 0.4438], ["B", 0.2715, 0.9268, 0.9325], ["O", 0.2126, 0.3, 0.4999], ["O", 0.3139, 0.5777, 0.5557], ["B", 0.7089, 0.2478, 0.795], ["O", 0.2606, 0.5081, 0.8589], ["B", 0.1811, 0.3074, 0.7028], ["O", 0.4591, 0.4103, 0.6384], ["B", 0.3637, 0.1313, 0.9397], ["B", 0.1073, 0.9322, 0.5884], ["B", 0.7207, 0.8418, 0.4487], ["O", 0.8327, 0.2368, 0.7948], ["B", 0.6544, 0.2306, 0.5291], ["O", 0.6495, 0.0388, 0.6535], ["B", 0.0192, 0.5104, 0.8205], ["N", 0.2455, 0.1896, 0.7703], ["N", 0.7879, 0.2583, 0.9514], ["B", 0.458, 0.7751, 0.8293], ["N", 0.6154, 0.1278, 0.9846], ["O", 0.4947, 0.5983, 0.4814], ["B", 0.726, 0.9079, 0.9251], ["N", 0.5681, 0.9499, 0.772], ["N", 0.2272, 0.3879, 0.9646], ["N", 0.8271, 0.5279, 0.8851], ["O", 0.7011, 0.3644, 0.8576], ["O", 0.8151, 0.6574, 0.6957], ["O", 0.8323, 0.3678, 0.4705]]}, "definitions": "The barrier for holes is the channel's valence edge less the insulator's, and that for electrons is the insulator's conduction edge less the channel's. By our own rule, the glass's valence edge passes over one filled level for every 20 anions, which in oxides usually puts it 0.2 to 0.7 eV under the highest, and with nitrogen can put it further. Its conduction edge passes over up to as many empty levels that are spread over fewer than ten atoms.", "run_times": ["r²SCAN and HSE06 on the channel's crystal in our DFT code (8 atoms): 26 s on 16 vCPUs (Intel Xeon).", "melt, quench and vibrations of the glass with PET-MAD, 6 runs (136 atoms): 3,403 to 3,578 s each on 4 vCPUs (AMD EPYC).", "r²SCAN relaxation of the glass in our DFT code, 6 runs (136 atoms): 225 to 454 s each on 16 vCPUs (AMD EPYC).", "levels of the glass in our DFT code, once with HSE06 and twice with dielectric-dependent PBE0, 6 runs (136 atoms): 219 to 426 s each on 16 vCPUs (AMD EPYC, Intel Xeon).", "melt and quench of the insulator on the channel with PET-MAD, 10 runs (261 atoms): 1,593 to 4,394 s each on 16 vCPUs (AMD EPYC).", "r²SCAN relaxation of the stack in our DFT code, 10 runs (261 atoms): 129 to 452 s each on 16 vCPUs (AMD EPYC, Intel Xeon)."]}